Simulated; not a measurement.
{"formula": "Bi2Fe2Ga2O9", "space_group": "Pbam", "property": "phonon spectrum", "method": {"name": "harmonic phonons by finite displacements in r²SCAN+U", "program": "Our DFT code for the forces and phonopy 4.13 for the interpolation, with our own scripts for the force constants and sums", "known_error": "In our tests of r²SCAN, 11 of 136 crystals with a measured structure had an imaginary mode, and in 7 crystals whose lowest mode was at 20i to 73i cm⁻¹, VASP's lay within 9 cm⁻¹ of it."}, "notes": ["The force constants are from frozen waves at 8 distinct wavevectors, on a superlattice that is at least 11 Å across.", "The LO–TO splitting is from Born charges and ε∞ found by perturbation theory in our DFT code with PBEsol+U, on the crystal as relaxed in PBEsol+U, with a U of 3.5 eV on Fe, so the longitudinal modes and the highest frequency are less sure than the rest.", "The optical frequencies at Γ are without the shift of the longitudinal modes.", "The zone's boundary is listed only where a wave doubles the cell.", "The dispersion's lines are in the reciprocal axes of the conventional cell, and run from Γ up to the wave that doubles the primitive cell. A point with * is interpolated, which is least sure for the lowest branches, and can make a real mode imaginary. At ζ = 0 the longitudinal modes have their shift for that direction. A mode with * that lies below the lowest calculated one may be the interpolation's own error.", "A negative frequency is an imaginary one.", "Wavevectors q are in the reciprocal axes of the conventional cell.", "The vibrations are calculated without spin–orbit coupling, which can shift them with such heavy atoms.", "The remaining notes are on the crystal's structure and ground state.", "In our tests on oxides, the gap in r²SCAN with a U missed measured ones by 0.5 eV on average, and was about as often too wide as too narrow.", "r²SCAN+U can choose the wrong magnetic order, or give one to a crystal that really has none."], "caution": "Some of these results are doubtful; see the notes after them.", "structure": {"cell": {"a": 8.045, "b": 8.4, "c": 5.966}, "sites": [["Bi", "4g", 0.1801, 0.3235, 0], ["Fe", "4e", 0, 0, 0.2591], ["Ga", "4h", 0.1469, 0.6617, 0.5], ["O", "2d", 0, 0.5, 0.5], ["O", "4g", 0.1522, 0.0654, 0], ["O", "4h", 0.1357, 0.0938, 0.5], ["O", "8i", 0.1281, 0.7891, 0.2441]], "relaxed_in": "r²SCAN+U (U = 2.5 eV on Fe)", "starting_structure": "a calculated one from the Open Quantum Materials Database"}, "values": {"has_imaginary_modes": true, "most_imaginary_frequency_cm-1": -33, "most_imaginary_at": "Γ", "highest_frequency_cm-1": 877, "optical_frequencies_at_gamma_cm-1": [-33, 62, 62, 63, 69, 84, 88, 93, 95, 98, 108, 113, 118, 118, 128, 130, 136, 136, 153, 156, 165, 172, 180, 181, 193, 194, 197, 202, 211, 214, 215, 219, 231, 239, 266, 284, 285, 292, 296, 297, 301, 305, 309, 310, 327, 337, 338, 347, 347, 352, 358, 365, 370, 371, 376, 379, 381, 399, 406, 434, 440, 441, 446, 458, 475, 487, 534, 535, 535, 542, 546, 548, 553, 593, 602, 603, 614, 639, 659, 671, 679, 683, 689, 748, 758, 863, 867], "highest_longitudinal_frequency_at_gamma_cm-1": 877, "frequencies_at_zone_boundary_cm-1": {"q = (1/2, 1/2, 0)": [-32, -32, 47, 47, 58, 58, 65, 65, 91, 91, 91, 91, 107, 107, 122, 122, 125, 125, 145, 145, 148, 148, 163, 163, 181, 181, 183, 183, 186, 186, 204, 204, 215, 215, 231, 231, 242, 242, 272, 272, 286, 286, 300, 300, 320, 320, 329, 329, 341, 341, 355, 355, 358, 358, 371, 371, 372, 372, 406, 406, 411, 411, 418, 418, 463, 463, 476, 476, 520, 520, 541, 541, 542, 542, 545, 545, 598, 598, 609, 609, 658, 658, 666, 666, 724, 724, 743, 743, 870, 870], "q = (0, 1/2, 0)": [-32, -32, 51, 51, 58, 58, 73, 73, 90, 90, 94, 94, 96, 96, 115, 115, 124, 124, 146, 146, 152, 152, 160, 160, 171, 171, 171, 171, 198, 198, 213, 213, 215, 215, 225, 225, 269, 269, 271, 271, 284, 284, 302, 302, 312, 312, 340, 340, 343, 343, 353, 353, 355, 355, 367, 367, 375, 375, 388, 388, 407, 407, 448, 448, 466, 466, 466, 466, 526, 526, 543, 543, 544, 544, 548, 548, 599, 599, 608, 608, 665, 665, 676, 676, 689, 689, 753, 753, 873, 873], "q = (0, 0, 1/2)": [-7, 32, 48, 60, 65, 67, 69, 81, 91, 92, 95, 98, 99, 103, 107, 114, 115, 136, 145, 155, 157, 163, 163, 181, 183, 185, 190, 199, 200, 207, 216, 221, 235, 240, 242, 243, 244, 271, 273, 274, 276, 294, 296, 301, 307, 308, 314, 318, 323, 326, 326, 333, 352, 358, 365, 368, 378, 380, 383, 401, 426, 432, 434, 435, 456, 459, 474, 478, 517, 521, 529, 530, 538, 545, 561, 571, 602, 624, 639, 642, 659, 663, 672, 672, 676, 689, 745, 754, 862, 864], "q = (1/2, 0, 0)": [13, 13, 54, 54, 58, 58, 71, 71, 84, 84, 92, 92, 105, 105, 114, 114, 119, 119, 133, 133, 155, 155, 161, 161, 165, 165, 189, 189, 190, 190, 195, 195, 215, 215, 236, 236, 273, 273, 274, 274, 288, 288, 299, 299, 305, 305, 326, 326, 341, 341, 347, 347, 356, 356, 362, 362, 382, 382, 402, 402, 409, 409, 429, 429, 441, 441, 474, 474, 536, 536, 540, 540, 544, 544, 544, 544, 596, 596, 610, 610, 653, 653, 666, 666, 721, 721, 750, 750, 869, 869], "q = (0, 1/2, 1/2)": [18, 18, 53, 53, 67, 67, 77, 77, 82, 82, 93, 93, 102, 102, 109, 109, 139, 139, 153, 153, 168, 168, 175, 175, 185, 185, 187, 187, 197, 197, 208, 208, 234, 234, 245, 245, 262, 262, 275, 275, 288, 288, 292, 292, 300, 300, 318, 318, 320, 320, 354, 354, 365, 365, 373, 373, 391, 391, 406, 406, 409, 409, 434, 434, 460, 460, 461, 461, 517, 517, 532, 532, 543, 543, 564, 564, 612, 612, 646, 646, 659, 659, 674, 674, 677, 677, 750, 750, 865, 865], "q = (1/2, 1/2, 1/2)": [19, 19, 64, 64, 72, 72, 75, 75, 85, 85, 93, 93, 101, 101, 102, 102, 123, 123, 156, 156, 167, 167, 172, 172, 183, 183, 190, 190, 206, 206, 216, 216, 241, 241, 243, 243, 252, 252, 271, 271, 290, 290, 302, 302, 309, 309, 310, 310, 325, 325, 342, 342, 362, 362, 375, 375, 396, 396, 400, 400, 420, 420, 420, 420, 456, 456, 466, 466, 529, 529, 530, 530, 531, 531, 565, 565, 618, 618, 631, 631, 654, 654, 665, 665, 712, 712, 735, 735, 866, 866], "q = (1/2, 0, 1/2)": [24, 24, 57, 57, 69, 69, 81, 81, 87, 87, 98, 98, 101, 101, 106, 106, 124, 124, 139, 139, 167, 167, 174, 174, 185, 185, 194, 194, 211, 211, 214, 214, 226, 226, 250, 250, 251, 251, 287, 287, 291, 291, 293, 293, 300, 300, 317, 317, 321, 321, 340, 340, 347, 347, 373, 373, 394, 394, 403, 403, 408, 408, 435, 435, 448, 448, 464, 464, 522, 522, 531, 531, 547, 547, 564, 564, 617, 617, 632, 632, 655, 655, 665, 665, 709, 709, 737, 737, 865, 865]}, "dispersion_cm-1": {"(ζ, 0, 0)": {"ζ = 0": [-33, 0, 0, 0, 62, 63, 63, 69, 84, 88, 93, 95, 98, 108, 118, 118, 122, 128, 130, 136, 142, 155, 156, 165, 172, 180, 181, 194, 197, 197, 202, 211, 214, 215, 219, 231, 239, 266, 285, 292, 295, 296, 297, 301, 307, 309, 310, 327, 338, 344, 347, 347, 352, 358, 365, 370, 376, 379, 381, 399, 406, 410, 434, 440, 441, 446, 458, 487, 531, 534, 535, 536, 542, 546, 548, 553, 593, 602, 603, 614, 639, 661, 671, 683, 689, 722, 748, 758, 863, 873], "ζ = 1/4*": [-27, 23, 33, 43, 49, 62, 71, 79, 80, 84, 87, 95, 103, 107, 118, 119, 120, 124, 130, 138, 147, 154, 158, 158, 170, 175, 183, 190, 193, 195, 200, 201, 214, 215, 229, 234, 252, 268, 281, 283, 293, 295, 298, 300, 306, 306, 313, 334, 338, 341, 344, 348, 354, 357, 360, 369, 380, 380, 386, 407, 408, 410, 422, 436, 445, 447, 461, 484, 534, 535, 536, 536, 543, 546, 546, 550, 594, 600, 606, 613, 644, 660, 666, 673, 704, 726, 746, 756, 865, 872], "ζ = 1/2": [13, 13, 54, 54, 58, 58, 71, 71, 84, 84, 92, 92, 105, 105, 114, 114, 119, 119, 133, 133, 155, 155, 161, 161, 165, 165, 189, 189, 190, 190, 195, 195, 215, 215, 236, 236, 273, 273, 274, 274, 288, 288, 299, 299, 305, 305, 326, 326, 341, 341, 347, 347, 356, 356, 362, 362, 382, 382, 402, 402, 409, 409, 429, 429, 441, 441, 474, 474, 536, 536, 540, 540, 544, 544, 544, 544, 596, 596, 610, 610, 653, 653, 666, 666, 721, 721, 750, 750, 869, 869]}, "(0, ζ, 0)": {"ζ = 0": [-33, 0, 0, 0, 62, 63, 63, 78, 83, 88, 93, 95, 98, 108, 113, 118, 118, 130, 136, 136, 137, 153, 156, 168, 172, 180, 181, 193, 194, 197, 202, 214, 215, 219, 226, 231, 247, 266, 284, 285, 292, 296, 297, 301, 305, 310, 311, 327, 337, 338, 347, 352, 358, 361, 365, 371, 376, 379, 381, 384, 399, 434, 440, 441, 446, 458, 475, 487, 523, 534, 535, 540, 542, 546, 548, 553, 593, 602, 603, 614, 659, 668, 671, 679, 687, 689, 748, 758, 867, 876], "ζ = 1/4*": [-36, 28, 30, 32, 44, 61, 75, 79, 83, 88, 90, 95, 103, 105, 106, 119, 120, 132, 134, 141, 144, 155, 160, 162, 165, 177, 181, 186, 190, 197, 208, 213, 215, 220, 225, 231, 251, 266, 279, 280, 286, 290, 299, 302, 308, 312, 326, 338, 339, 343, 345, 353, 357, 361, 361, 369, 378, 379, 382, 384, 396, 432, 443, 444, 445, 458, 477, 480, 525, 529, 540, 541, 543, 545, 547, 551, 595, 602, 604, 612, 661, 668, 672, 678, 687, 690, 750, 756, 869, 875], "ζ = 1/3*": [-36, 5, 38, 42, 56, 59, 72, 77, 87, 87, 92, 94, 100, 103, 109, 119, 121, 129, 138, 145, 149, 155, 156, 164, 165, 175, 176, 180, 194, 198, 210, 213, 214, 221, 222, 230, 257, 267, 277, 277, 285, 287, 300, 302, 309, 313, 333, 339, 340, 345, 348, 353, 356, 359, 363, 368, 376, 378, 384, 390, 393, 424, 445, 448, 451, 459, 476, 476, 525, 527, 541, 542, 543, 545, 547, 550, 597, 601, 605, 611, 662, 667, 673, 677, 688, 690, 751, 755, 870, 875], "ζ = 1/2": [-32, -32, 51, 51, 58, 58, 73, 73, 90, 90, 94, 94, 96, 96, 115, 115, 124, 124, 146, 146, 152, 152, 160, 160, 171, 171, 171, 171, 198, 198, 213, 213, 215, 215, 225, 225, 269, 269, 271, 271, 284, 284, 302, 302, 312, 312, 340, 340, 343, 343, 353, 353, 355, 355, 367, 367, 375, 375, 388, 388, 407, 407, 448, 448, 466, 466, 466, 466, 526, 526, 543, 543, 544, 544, 548, 548, 599, 599, 608, 608, 665, 665, 676, 676, 689, 689, 753, 753, 873, 873]}, "(0, 0, ζ)": {"ζ = 0": [-33, 0, 0, 0, 62, 63, 69, 83, 84, 88, 93, 95, 98, 108, 113, 118, 124, 128, 130, 136, 136, 153, 156, 165, 172, 180, 181, 193, 197, 198, 202, 211, 214, 215, 219, 231, 239, 266, 284, 292, 293, 296, 297, 301, 305, 309, 310, 327, 337, 338, 347, 347, 358, 365, 370, 371, 376, 379, 381, 399, 406, 420, 434, 441, 446, 458, 475, 487, 495, 534, 535, 535, 542, 546, 548, 553, 593, 603, 614, 639, 659, 671, 674, 679, 683, 689, 748, 758, 863, 867], "ζ = 1/4*": [30, 32, 36, 38, 51, 64, 70, 78, 88, 90, 93, 102, 102, 106, 110, 121, 121, 129, 142, 143, 150, 159, 161, 162, 178, 186, 189, 193, 203, 206, 209, 212, 212, 223, 224, 229, 254, 273, 279, 282, 287, 289, 293, 296, 309, 310, 312, 324, 329, 347, 349, 351, 352, 360, 363, 363, 366, 374, 390, 390, 425, 429, 433, 437, 450, 456, 477, 480, 504, 527, 531, 533, 539, 547, 557, 561, 598, 614, 625, 638, 658, 670, 676, 680, 680, 682, 747, 756, 863, 865], "ζ = 1/2": [-7, 32, 48, 60, 65, 67, 69, 81, 91, 92, 95, 98, 99, 103, 107, 114, 115, 136, 145, 155, 157, 163, 163, 181, 183, 185, 190, 199, 200, 207, 216, 221, 235, 240, 242, 243, 244, 271, 273, 274, 276, 294, 296, 301, 307, 308, 314, 318, 323, 326, 326, 333, 352, 358, 365, 368, 378, 380, 383, 401, 426, 432, 434, 435, 456, 459, 474, 478, 517, 521, 529, 530, 538, 545, 561, 571, 602, 624, 639, 642, 659, 663, 672, 672, 676, 689, 745, 754, 862, 864]}}, "density_of_states": {"bin_width_cm-1": 50, "percent_of_modes": [3, 11, 8, 11, 8, 8, 8, 9, 6, 4, 7, 2, 4, 5, 3, 1, 0, 2], "percent_imaginary": 0.8}, "mean_frequency_cm-1": null, "zero_point_energy_meV_per_atom": null, "vibrational_entropy_J_per_K_mol_atoms": null, "isochoric_heat_capacity_J_per_K_mol_atoms": null}, "ground_state": {"method": "r²SCAN+U", "program": "our DFT code", "energy_above_hull_meV_per_atom": 8, "magnetic_order": "antiferromagnetic"}, "notes_on_the_results": {"notes": ["There are imaginary modes at 4 of the 8 wavevectors that were calculated. The lowest calculated mode is 33i cm⁻¹ at Γ. It has 53% of its kinetic energy on O and 38% on Bi, and moves the atoms mostly along c. O moves furthest. So the crystal would distort at 0 K, unless zero-point motion prevents it. Heat can make such a structure stable, which harmonic phonons can't show.", "The sums over the modes don't count as values, since they need every mode to be real. With every imaginary mode, which is 0.8% of all, taken as a real one of the same size, the sums over the zone give a mean frequency of 337 cm⁻¹, a zero-point energy of 62.7 meV per atom, and at 298 K an entropy of 22.5 and a heat capacity of 19.5 J/(K·mol of atoms). The lowest gap in the spectrum runs from 487 to 495 cm⁻¹.", "The forces are those of its calculated antiferromagnetic order at 0 K.", "The remaining notes are on the crystal's structure and ground state.", "In rougher runs, whose k-points may differ, another magnetic order lies only 2.8 meV per Fe above the one that is given, and has a gap in r²SCAN+U that is about 0.4 eV wider."]}, "run_times": {"this_property": ["Our DFT code, r²SCAN+U single point, 122 runs (spin-polarised): from 29 s (30 atoms, 64 k-points) to 3.5 min (60 atoms, 32 k-points) on 16 vCPUs (AMD EPYC), summing to 4.4 h.", "Our DFT code, PBEsol+U single point (30 atoms, 24 k-points, spin-polarised): 27 s on 4 vCPUs (AMD EPYC).", "Our DFT code, PBEsol+U single point (30 atoms, 120 k-points, spin-polarised): 30 s on 16 vCPUs (AMD EPYC).", "Our DFT code, PBEsol+U relaxation (30 atoms, 24 k-points, spin-polarised, 6 steps): 28 s on 16 vCPUs (AMD EPYC).", "Our DFT code, PBEsol+U single point with band energies, 2 runs (30 atoms, 120 k-points, spin-polarised): 28 s (bands at 25 k-points) and 54 s (bands at 70 k-points) on 16 vCPUs (AMD EPYC).", "Our DFT code, PBEsol+U DFPT permittivity and Born charges with their ground state (30 atoms, 72 k-points, further k-points of its own for the field's response, spin-polarised): 3.0 min on 16 vCPUs (AMD EPYC).", "phonopy, phonon spectrum and thermal properties from given force constants (30 atoms): 6 s on 4 vCPUs (AMD EPYC).", "phonopy, phonon density of states from given force constants (30 atoms): 3 s on 4 vCPUs (AMD EPYC).", "phonopy, phonon dispersion from given force constants (30 atoms): 2 s on 4 vCPUs (AMD EPYC).", "Together these used 71 vCPU-hours."]}}